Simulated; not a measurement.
{"formula": "SrSe2O5", "space_group": "P-1", "property": "band gap under pressure", "method": {"name": "r²SCAN, from cells of slightly less and more volume with the shape and atoms relaxed, at 0 K", "program": "dft", "known_error": "In our tests of r²SCAN on nine mostly stiff crystals without moments, the gap's dE/d ln V was on average 1.0 eV from the measured one and its dE/dP 7 meV per GPa, though a soft crystal's error per GPa can be many times that."}, "notes": ["The remaining notes are on the crystal's structure and ground state.", "The gap in r²SCAN is typically 20 to 30% too narrow, by our tests."], "caution": "Some of these results are doubtful; see the notes after them.", "values": {"gap_slope_with_pressure_meV_per_GPa": -14.8, "gap_slope_with_log_volume_eV": 0.47, "least_direct_gap_slope_with_log_volume_eV": 0.16, "hydrostatic_bulk_modulus_GPa": 32.0}, "structure": {"cell": {"a": 6.932, "b": 6.993, "c": 10.909, "alpha": 85.22, "beta": 81.45, "gamma": 79.67}, "sites": [["Sr", "2i", 0.1838, 0.1081, 0.2567], ["Sr", "2i", 0.3058, 0.142, 0.6079], ["Se", "2i", 0.0826, 0.6645, 0.1211], ["Se", "2i", 0.1987, 0.6607, 0.4589], ["Se", "2i", 0.3743, 0.2306, 0.9331], ["Se", "2i", 0.3822, 0.6654, 0.714], ["O", "2i", 0.0321, 0.2754, 0.4726], ["O", "2i", 0.038, 0.7887, 0.2513], ["O", "2i", 0.1629, 0.402, 0.877], ["O", "2i", 0.1852, 0.8385, 0.7339], ["O", "2i", 0.1973, 0.4472, 0.1645], ["O", "2i", 0.2598, 0.0683, 0.0199], ["O", "2i", 0.2928, 0.8673, 0.4459], ["O", "2i", 0.3163, 0.528, 0.5956], ["O", "2i", 0.4495, 0.212, 0.3691], ["O", "2i", 0.4696, 0.1297, 0.7991]], "relaxed_in": "r²SCAN", "starting_structure": "a calculated one from the Materials Project"}, "ground_state": {"method": "r²SCAN", "program": "dft", "energy_above_hull_meV_per_atom": 0, "band_gap_eV": 3.77, "magnetic_order": "none"}, "notes_on_the_results": {"notes": ["With 2% less and more volume (steps of 0.02 in ln V), and the shape and atoms relaxed, the pressure changes by +0.68 and −0.60 GPa, which is a bulk modulus of 32.0 GPa. Each 1% of volume changes a by 0.27%, b by 0.34% and c by 0.44%, and the angles too.", "The r²SCAN gap changes by −8 meV when squeezed and by +11 meV when stretched, so dE/d ln V is 0.47 eV and dE/dP is −14.8 meV per GPa.", "The least direct gap changes by −2 meV when squeezed and by +5 meV when stretched, so its dE/d ln V is 0.16 eV and its dE/dP is −5.1 meV per GPa. The two sides differ, so that slope is rough.", "A slope of under 1 eV in the volume is within the method's error, so even its sign is unsure."]}, "run_times": {"this_property": ["r²SCAN relaxation in a fixed cell, 9 runs (32 atoms, 90 k-points): from 59 s (4 steps) to 2.7 min (7 steps) on 16 vCPUs (AMD EPYC), summing to 16 min.", "r²SCAN single point with band energies, 3 runs (32 atoms): from 17 s to 23 s (both of those: 24 k-points, bands at 48 k-points) on 16 vCPUs (AMD EPYC), summing to 61 s.", "Together these used 4.5 vCPU-hours."]}}